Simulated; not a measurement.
{"formula": "Cu4Zn8In", "space_group": "I4/mmm", "property": "Bader charges", "method": {"name": "r²SCAN, with Bader's analysis of the density", "program": "our DFT code", "known_error": "In our tests on over 100 crystals, our DFT code's and VASP's mean charges of an element differed by 0.01 e in the median, and by about 0.3 e at most, in perchlorates, where our DFT code's match a calculation with all the electrons."}, "notes": ["Sites are numbered by element in the order of the structure's list, and are given only where an element's atoms differ by 0.05 e or more.", "A Bader charge is not an oxidation state: in a salt it's usually smaller, and in an alloy it also counts how the atoms share the space.", "Our own script averages the atoms' charges, and gives any maximum of the density on a bond between two like atoms of a non-metal or metalloid to those atoms.", "Electrons between the atoms, as in an electride, count as an atom's unless the density has a maximum there."], "values": {"mean_charges_e": {"Cu": -0.24, "Zn": 0.08, "In": 0.34}, "charges_of_unlike_sites_e": {"Zn1": 0.1, "Zn2": 0.05}, "mean_basin_volumes_Å3": {"Cu": 13.1, "Zn": 13.9, "In": 20.5}}, "structure": {"cell": {"a": 8.555, "c": 5.019}, "sites": [["Cu", "8f", 0.25, 0.25, 0.25], ["Zn", "8i", 0.3463, 0, 0], ["Zn", "8j", 0.2761, 0.5, 0], ["In", "2a", 0, 0, 0]], "relaxed_in": "r²SCAN", "starting_structure": "a calculated one from the Alexandria database"}, "ground_state": {"method": "r²SCAN", "program": "our DFT code", "energy_above_hull_meV_per_atom": 66, "magnetic_order": "none"}, "run_times": {"this_property": ["Our DFT code, r²SCAN single point with Bader charges (13 atoms, 500 k-points): 64 s on 4 vCPUs (Intel Xeon)."]}}